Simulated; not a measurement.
{"formula": "Pb6In10S21", "space_group": "C2/m", "property": "band gap", "method": {"name": "HSE06, without phonons or spin–orbit coupling, but for the values that name the coupling", "program": "dft", "known_error": "In our tests on 150 semiconductors to which it gave 1 to 4 eV, HSE06 missed the measured gap by 0.3 eV on average, and was up to about 1 eV too narrow in ionic ones."}, "notes": ["The change that spin–orbit coupling makes to the gap is from HSE06 made self-consistent with it.", "In our tests on 16 gaps under 4 eV, HSE06 with the coupling was 0.2 eV narrower than measured on average, and it can be 1 eV narrower in an ionic crystal.", "Coordinates of k are in the reciprocal axes of the conventional cell."], "structure": {"cell": {"a": 27.788, "b": 3.878, "c": 15.84, "beta": 95.57}, "sites": [["Pb", "4i", 0.0491, 0, 0.4283], ["Pb", "4i", 0.0753, 0, 0.7053], ["Pb", "4i", 0.1361, 0, 0.2407], ["In", "4i", 0.1, 0, 0.9809], ["In", "4i", 0.2151, 0, 0.6913], ["In", "4i", 0.2639, 0, 0.108], ["In", "4i", 0.3122, 0, 0.5161], ["In", "4i", 0.4866, 0, 0.8721], ["S", "2a", 0, 0, 0], ["S", "4i", 0.0263, 0, 0.2351], ["S", "4i", 0.1509, 0, 0.5637], ["S", "4i", 0.1955, 0, 0.9751], ["S", "4i", 0.2361, 0, 0.4021], ["S", "4i", 0.2811, 0, 0.8128], ["S", "4i", 0.3271, 0, 0.2398], ["S", "4i", 0.3817, 0, 0.6336], ["S", "4i", 0.3981, 0, 0.905], ["S", "4i", 0.4215, 0, 0.126], ["S", "4i", 0.4657, 0, 0.4052]], "relaxed_in": "r²SCAN", "starting_structure": "a measured one from the Crystallography Open Database"}, "values": {"band_gap_eV": 1.67, "gap_type": "indirect", "valence_top_at": "zone-boundary point k = (1, 0, 0)", "conduction_bottom_at": "zone-boundary point k = (0, 0, 0.5)", "least_direct_gap_eV": 1.81, "least_direct_gap_at": "Γ", "band_gap_with_spin_orbit_eV": 1.61, "least_direct_gap_with_spin_orbit_eV": 1.69}, "ground_state": {"method": "r²SCAN", "program": "dft", "energy_above_hull_meV_per_atom": 2, "band_gap_eV": 1.35, "band_gap_with_spin_orbit_eV": 1.3, "magnetic_order": "none"}, "notes_on_the_results": {"notes": ["At their nearest, the two edges' k-points lie 0.29 Å⁻¹ apart."]}, "run_times": {"this_property": ["HSE06 single point with band energies, 2 runs (37 atoms, 10 k-points): 32 s (bands at 1 k-point) and 43 s (bands at 5 k-points) on 32 vCPUs.", "HSE06+SOC single point with band energies (37 atoms, 10 k-points, bands at 1 k-point): 5.3 min on 32 vCPUs (Intel Xeon).", "Together these used 3.5 vCPU-hours."]}}